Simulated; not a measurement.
{"formula": "NiTi3S6", "space_group": "P-31c", "property": "electric field gradients and quadrupole couplings", "method": {"name": "r²SCAN", "program": "our DFT code", "known_error": "In our tests on 74 crystals, none a known magnet or with a U, 83 quadrupole couplings lay typically 10% from the measured ones, but small ones can be far off, and in four salts with nearly degenerate d orbitals Fe's Mössbauer splittings were mostly 1.6 to 3 times too large."}, "notes": ["The gradients are for atoms at rest. Vzz is the tensor's principal value of largest size. A coupling is the size of eQVzz/h, for the isotope's tabulated quadrupole moment Q (Stone, IAEA, INDC(NDS)-0833, 2021). A site's number counts its element's sites in the structure's order.", "The gradient at Ni is less sure than the known error says. In our repeats of gradients over 0.3 × 10²¹ V/m² that passed our other checks, our DFT code's and VASP's sizes differed by over a quarter at 17 of 48 sites of Ni and 12 of 44 of Ir, against 4% of all others.", "The gradients are those of the magnetic state, whose order, uneven filling of the orbitals or slight distortion can give a site a gradient or an asymmetry that the structure's symmetry forbids. Where it makes a site's atoms differ, the largest is given. An NQR line leaves out the hyperfine field of that order, which would split it.", "The remaining notes are on the crystal's structure and ground state.", "Without a U, r²SCAN can turn an insulating sulfide or selenide with moments into a metal, as r²SCAN did GaV₄S₈ in our tests, though most such metals had no gap in HSE06 either.", "r²SCAN can give a metal moments that are too large, or that the real one lacks, and can choose the wrong order."], "caution": "Some of these results are doubtful; see the notes after them.", "values": {"sites": {"Ni": {"Vzz_1e21_V_per_m2": 0.4, "asymmetry": 0.0, "isotope": "61Ni", "quadrupole_coupling_size_MHz": 1.58, "highest_NQR_line_MHz": 0.788}, "Ti1": {"Vzz_1e21_V_per_m2": -1.45, "asymmetry": 0.0, "Vzz_axis": "along c", "isotope": "49Ti", "quadrupole_coupling_size_MHz": 8.66, "highest_NQR_line_MHz": 1.86}, "Ti2": {"Vzz_1e21_V_per_m2": -1.79, "asymmetry": 0.0, "Vzz_axis": "along c", "isotope": "49Ti", "quadrupole_coupling_size_MHz": 10.7, "highest_NQR_line_MHz": 2.29}, "S": {"Vzz_1e21_V_per_m2": 3.9, "asymmetry": 0.22, "isotope": "33S", "quadrupole_coupling_size_MHz": 6.54, "highest_NQR_line_MHz": 3.3}}}, "structure": {"cell": {"a": 5.899, "c": 11.382}, "sites": [["Ni", "2c", "1/3", "2/3", 0.25], ["Ti", "2b", 0, 0, 0], ["Ti", "4f", "1/3", "2/3", 0.5069], ["S", "12i", 0.0063, 0.337, 0.1262]], "relaxed_in": "r²SCAN", "starting_structure": "a calculated one from the Materials Project"}, "ground_state": {"method": "r²SCAN", "program": "our DFT code", "energy_above_hull_meV_per_atom": 0, "magnetic_order": "ferrimagnetic"}, "notes_on_the_results": {"notes": ["At Ni and S, a coarser mesh of k-points may change the gradient by up to a quarter, or by 0.04 × 10²¹ V/m² where it is small."]}, "run_times": {"this_property": ["Our DFT code, r²SCAN single point with electric field gradients, 2 runs (20 atoms, spin-polarised): 30 s (324 k-points) and 86 s (600 k-points) on 16 vCPUs (AMD EPYC)."]}}